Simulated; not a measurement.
{"title": "HF adding across the Sn–N back bond (to *NH) of (*N)₂(*NH)SnF, on β-Si₃N₄(0001) with 6.0 NH₂ and 6.0 NH per nm²", "sort": "addition across a back bond", "process": "chemical etching, by neutral molecules or atoms in a vacuum, with no ions, light or solvent", "equation": "(*N)₂(*NH)SnF + HF(g) → (*N)₂SnF₂···*NH₂", "notation": "A star marks an atom that is bound to the rest of the solid, a dot a dangling bond, and (g) one molecule or atom in the gas.", "surface": "β-Si₃N₄(0001) with 6.0 NH₂ and 6.0 NH per nm². Sn took the place of the reacting Si atom. On the reacting Sn atom, F took the place of NH₂.", "molecules": ["HF, hydrogen fluoride"], "series": [{"series": "A molecule breaks one of a surface atom's bonds (the proton's relay: none; the surface: β-Si₃N₄(0001) with 6.0 NH₂ and 6.0 NH per nm²; the site: 1; the bond: to *NH (a back bond); the atom's end groups: F; the atom's bonds to the solid: 3; the reacting element: Sn)", "what_changes": "the etchant", "here": "HF"}, {"series": "A molecule breaks one of a surface atom's bonds (the etchant: HF; the surface: β-Si₃N₄(0001) with 6.0 NH₂ and 6.0 NH per nm²; the site: 1; the bond: to *NH (a back bond); the atom's end groups: F; the atom's bonds to the solid: 3; the reacting element: Sn)", "what_changes": "the proton's relay", "here": "none"}, {"series": "A molecule breaks one of a surface atom's bonds (the etchant: HF; the proton's relay: none; the surface: β-Si₃N₄(0001) with 6.0 NH₂ and 6.0 NH per nm²; the site: 1; the bond: to *NH (a back bond); the atom's end groups: F; the atom's bonds to the solid: 3)", "what_changes": "the reacting element", "here": "Sn"}, {"series": "A molecule breaks one of a surface atom's bonds (the etchant: HF; the proton's relay: none; the surface: β-Si₃N₄(0001) with 6.0 NH₂ and 6.0 NH per nm²; the site: 1; the atom's end groups at first: F; the reacting element: Sn; the kind of bond: one to the solid; the earlier steps' gas: HF)", "what_changes": "the number of earlier steps on that atom", "here": "0, (*N)₂(*NH)SnF, bond to *NH (a back bond)"}], "method": {"slab": "The slab was cut from the bulk crystal, with five atomic planes. Its lowest layers are held at the bulk's places, and their cut bonds are capped with H. Its top was annealed with the learned potential PET-MAD-S 1.6, and r²SCAN+rVV10 then chose among several forms. For this record DFT relaxed all but the 60 held atoms of the slab's 157 (SnSi₄₄N₆₈H₄₃F), in a periodic cell of 13.16 by 13.16 Å at 120° (1.50 nm²) that is 25 Å high. The cell's sides and the held atoms' places were set beforehand, with our DFT code, another plane-wave PAW code.", "dft": "Plane-wave PAW DFT in VASP 6.6.1, with a cutoff of 500 eV, the Γ point alone, Gaussian smearing of 0.01 eV and a dipole correction. Each gas is one molecule in a box, at the same cutoff. The PAW datasets are VASP's F_GW_new, H_GW, N_GW_new, Si and Sn_d, whose projectors are applied in real space on slabs. Structures were converged on r²SCAN+rVV10's own forces, to 0.03 eV/Å unless a doubt says otherwise, by our optimiser, in which a learned potential only chooses the next point. Each energy is then a single point from a fresh start, with its total moment held at a whole number. Where a closed shell on a slab had orbitals that polarise easily, or a narrow gap, a start with opposed moments was tried too, and a triplet if that won, if the gap was narrow or, in r²SCAN+rVV10, if one atom had filled and empty levels close together. A molecule with a small gap was tried at other total moments. Other methods began from r²SCAN+rVV10's moments, and on a slab kept an open shell's total. The lowest state is given, and that search can miss a lower one. The values in HSE06-D3(BJ), rev-vdW-DF2 and RPBE are such single points on r²SCAN+rVV10's structures, and not those methods' own minima or saddles. RPBE has no dispersion term, so can put a state that dispersion binds, as it does a large adsorbed molecule, far too high. Short launches in RPBE start each run, seed its spins, and print the charges of r²SCAN+rVV10's orbitals, which they then hold still. Their energies and forces, of which VASP can warn, aren't used. HSE06's exact exchange is on VASP's coarser grid (PRECFOCK = Fast), which by an estimate puts about 1% of such cases off by 0.02 to 0.05 eV, or over 10% of a small value.", "search": "Paths were searched with the potential PET-MAD (PET-MAD-S 1.6, learned from r²SCAN without spin), with D3(BJ) added. From 1 choice of reacting atoms it relaxed 151 poses with the bonds half made, tried to climb from 2 of them to saddles, and drove the bonds from 16 other starts, and found 16 paths, repeats included. 3 of the lowest paths were then tried in DFT. The record gives one that runs downhill from the gas if there is one, and otherwise the lowest, preferring those without side reactions. Each saddle has a negative curvature in DFT, and was followed down on both sides. A lower path, or another reaction altogether, may exist. Any barrier between the gas and the path's start wasn't searched for in DFT. Beside those counts, a second search from 21 new starts, with another learned potential, offered DFT one further path. The lowest product was also sought by a second search, from new starts. Adsorbed forms were then sought again, by 226 relaxations on PET-MAD, this time also keeping those in which a proton passes to a base. Some began on the nearby NH₂ groups, which was only tried for hydrogen halides. DFT relaxed none of the new forms.", "clusters": "A value “on a cluster” is the slab's in HSE06-D3(BJ), plus the named method's less HSE06-D3(BJ)'s on H9F2N3SiSn, which is cut from each structure around the reacting atoms, with H on its 7 cut bonds. A gas is its own cluster. Those runs are PySCF's, all-electron and scalar-relativistic (X2C), with density fitting and no counterpoise correction. The functionals are in x2c-TZVPPall with added diffuse functions, and the VV10 and rVV10 terms are evaluated on densities that were converged without them. CCSD(T) is on restricted Hartree–Fock orbitals in x2c-TZVPPall, with a frozen core, and without the empty natural orbitals that MP2 and HSE06 hardly fill. MP2 adds those orbitals and the step to x2c-QZVPPall with diffuse functions, without extrapolating. Whatever the cluster leaves out, such as most of a molecule's binding by dispersion, stays the hybrid's. As a test of the cut, the change from r²SCAN+rVV10 to HSE06-D3(BJ) in the barrier differs by 0.02 eV between cluster and slab, or 2% of that value. In six steps of deposition, ωB97M-V's values on a cluster lay a mean 0.07 eV (6%) from its values on the whole slab in our DFT code, mostly binding more, and 0.19 eV (25%) for one adsorption.", "zero_point_terms": "They are harmonic, from the vibrations of 9 atoms at and around the reacting bonds, with all the others held. DFT's are from central differences of 0.03 Å, which soften the turning of an X–H, so that a free H₂'s or HF's reads up to about 200i cm⁻¹. "}, "known_errors": ["Where 17 saddles from the same search were set against experiments, mostly for small molecules on silicon and metals, r²SCAN+rVV10's energy from the gas was off by 0.38 eV on average (70% of their mean size), and too low in 16. Against seven measured activation energies of eliminations from silanes, halodisilanes and germanes in the gas, r²SCAN+rVV10 with zero-point terms was off by 0.18 eV on average (8%), and missed our mark on the changes between like reactions (0.28 eV off, or about 100% of their mean size). On those molecules ωB97M-V (7%) and CCSD(T) (5%) met our marks. The highest step of one atom's removal didn't predict the measured activation energies of eight whole etches of Si and SiO₂, and missed our mark. Three of those, all by halogens or their atoms, had a stage for which no path to a stable product was found, and the other five were off by 0.8 eV on average (about 80%). These checks, and any counts of repeated searches, are from calculations in our DFT code, another code. The quickest 26 of 28 steps that were searched afresh in both codes had the same sort of outcome, though in one a search found only a part of the path. Their r²SCAN+rVV10 barriers and other energies differed by a mean 0.018 eV (under 2%), and by at most 0.05 eV but for two reaction energies (0.13 and 0.28 eV), whose searches probably found different products. The other 2 weren't compared.", "In a random 44 steps with a whole barrier, a harder search from another seed moved that by a mean 0.04 eV (3%), and lowered no highest saddle by over 0.05 eV, but in two it found only a barrier 0.3 or 0.5 eV (5 or 48%) higher. Of eight with a partial or stray path, it lowered one by 1.05 eV (75% of those barriers' mean). Of 11 with no barrier, it gave a saddle in one. ", "Energies are electronic ones, extrapolated to no smearing, with no zero-point, thermal or entropy terms and no spin–orbit coupling. They hold for this slab and coverage, and the slab's size wasn't varied for this case.", "A lower adsorbed form may still lie nearby. "], "doubts": ["The crystal's own narrow channels run straight through the slab, to its held back.", "Some of these results are doubtful; see the notes after them."], "reacting_bonds": {"mechanism_searched": "The reacting Sn atom gains F, and its N gains H. The learned potential found no product in which those two stay apart, so they may keep a dative bond (···).", "site_and_mechanism": "directly", "bonds_to_form": ["Sn85–F158", "N99–H159"], "bonds_to_break": ["F158–H159"], "bonds_free_to_break_or_stay": ["Sn85–N99"]}, "outcome": "One saddle was found on the path.", "values": [{"quantity": "barrier", "definition": "The energy of the saddle less that of the path's start.", "eV": {"r²SCAN+rVV10": 0.67, "CCSD(T) on a cluster": 0.83, "HSE06-D3(BJ)": 0.73, "rev-vdW-DF2": 0.71, "RPBE": 0.81, "ωB97M-V on a cluster": 0.79}, "agreement": "The slab's 3 methods with dispersion span 0.06 eV, or 9% of r²SCAN+rVV10's value.", "zero_point_term_to_add_eV": {"r²SCAN+rVV10": 0.02}}, {"quantity": "saddle's energy from the gas", "definition": "The energy of the saddle less that of the reactants apart. It's negative where the saddle lies below the gas's level.", "eV": {"r²SCAN+rVV10": -0.13, "CCSD(T) on a cluster": 0.11, "HSE06-D3(BJ)": 0.01, "rev-vdW-DF2": -0.03, "RPBE": 0.36, "ωB97M-V on a cluster": 0.05}, "agreement": "The slab's 3 methods with dispersion lie on both sides of zero, and span 0.14 eV, or 108% of r²SCAN+rVV10's value. RPBE, without dispersion, has the opposite sign to r²SCAN+rVV10. CCSD(T) on a cluster has the opposite sign to r²SCAN+rVV10. ωB97M-V on a cluster has the opposite sign to r²SCAN+rVV10.", "zero_point_term_to_add_eV": {"r²SCAN+rVV10": 0.06}}, {"quantity": "reverse barrier", "definition": "The energy of the saddle less that of the path's end.", "eV": {"r²SCAN+rVV10": 1.16, "CCSD(T) on a cluster": 1.13, "HSE06-D3(BJ)": 1.07, "rev-vdW-DF2": 1.08, "RPBE": 0.97, "ωB97M-V on a cluster": 1.18}, "agreement": "The slab's 3 methods with dispersion span 0.09 eV, or 8% of r²SCAN+rVV10's value.", "zero_point_term_to_add_eV": {"r²SCAN+rVV10": -0.07}}, {"quantity": "adsorption energy", "definition": "The energy of the path's start less that of the reactants apart. It's negative where the gas binds, before it reacts. Only places near the reacting sites were searched.", "eV": {"r²SCAN+rVV10": -0.79, "CCSD(T) on a cluster": -0.71, "HSE06-D3(BJ)": -0.72, "rev-vdW-DF2": -0.74, "RPBE": -0.45, "ωB97M-V on a cluster": -0.74}, "agreement": "The slab's 3 methods with dispersion agree on the sign, and span 0.07 eV, or 9% of r²SCAN+rVV10's value. RPBE, without dispersion, has the same sign as r²SCAN+rVV10.", "zero_point_term_to_add_eV": {"r²SCAN+rVV10": 0.05}}, {"quantity": "reaction energy", "definition": "The energy of the path's end less that of the reactants apart. It's negative where the step releases energy. The product is the minimum in which this path ends, and may not be the lowest.", "eV": {"r²SCAN+rVV10": -1.29, "CCSD(T) on a cluster": -1.02, "HSE06-D3(BJ)": -1.06, "rev-vdW-DF2": -1.11, "RPBE": -0.61, "ωB97M-V on a cluster": -1.13}, "agreement": "The slab's 3 methods with dispersion agree on the sign, and span 0.23 eV, or 18% of r²SCAN+rVV10's value. RPBE, without dispersion, has the same sign as r²SCAN+rVV10.", "zero_point_term_to_add_eV": {"r²SCAN+rVV10": 0.14}}], "rate_constants": {"about": "log₁₀ of rates in s⁻¹ over one saddle at one site, by harmonic transition-state theory. Each takes its method's energies, and r²SCAN+rVV10's quantum vibrations of the atoms that the zero-point terms cover, with those under 50 cm⁻¹ raised to that. The spread is that of the methods with dispersion. It isn't the whole error, since tunnelling, other paths, anharmonic motion and the other atoms' entropy are left out. None is given where a barrier is too low for the theory, or from a molecule that the method binds by under 3kT. They haven't been checked against measurements, and aren't rates of growth or etching.", "tables": [{"of": "From the gas over the saddle. It's for a free site and an ideal gas at 1 Torr, and holds while adsorbed molecules mostly desorb again. None is given where they would mostly fill the site.", "rates": [{"celsius": 250, "log10_per_second": {"r²SCAN+rVV10": 3.0, "CCSD(T) on a cluster": 0.7, "HSE06-D3(BJ)": 1.7, "rev-vdW-DF2": 2.1, "RPBE": -1.7, "ωB97M-V on a cluster": 1.3}, "spread_in_decades": 2.3}, {"celsius": 600, "log10_per_second": {"r²SCAN+rVV10": 2.7, "CCSD(T) on a cluster": 1.3, "HSE06-D3(BJ)": 1.9, "rev-vdW-DF2": 2.1, "RPBE": -0.2, "ωB97M-V on a cluster": 1.6}, "spread_in_decades": 1.4}]}, {"of": "From the path's start over the saddle. The molecule can desorb instead, so this doesn't rank gases by how readily they react.", "rates": [{"celsius": 25, "log10_per_second": {"r²SCAN+rVV10": 0.6, "CCSD(T) on a cluster": -2.1, "HSE06-D3(BJ)": -0.5, "rev-vdW-DF2": -0.2, "RPBE": -1.9, "ωB97M-V on a cluster": -1.5}, "spread_in_decades": 2.7}, {"celsius": 250, "log10_per_second": {"r²SCAN+rVV10": 5.6, "CCSD(T) on a cluster": 4.0, "HSE06-D3(BJ)": 4.9, "rev-vdW-DF2": 5.1, "RPBE": 4.2, "ωB97M-V on a cluster": 4.4}, "spread_in_decades": 1.6}, {"celsius": 600, "log10_per_second": {"r²SCAN+rVV10": 8.2, "CCSD(T) on a cluster": 7.3, "HSE06-D3(BJ)": 7.8, "rev-vdW-DF2": 7.9, "RPBE": 7.4, "ωB97M-V on a cluster": 7.5}, "spread_in_decades": 0.9}]}, {"of": "Backwards from the path's end over the saddle.", "rates": [{"celsius": 25, "log10_per_second": {"r²SCAN+rVV10": -5.8, "CCSD(T) on a cluster": -5.3, "HSE06-D3(BJ)": -4.2, "rev-vdW-DF2": -4.3, "RPBE": -2.5, "ωB97M-V on a cluster": -6.0}, "spread_in_decades": 1.8}, {"celsius": 250, "log10_per_second": {"r²SCAN+rVV10": 2.3, "CCSD(T) on a cluster": 2.6, "HSE06-D3(BJ)": 3.2, "rev-vdW-DF2": 3.1, "RPBE": 4.2, "ωB97M-V on a cluster": 2.2}, "spread_in_decades": 1.0}, {"celsius": 600, "log10_per_second": {"r²SCAN+rVV10": 6.6, "CCSD(T) on a cluster": 6.8, "HSE06-D3(BJ)": 7.1, "rev-vdW-DF2": 7.1, "RPBE": 7.7, "ωB97M-V on a cluster": 6.5}, "spread_in_decades": 0.6}]}]}, "notes": ["A separate search over sites and conformers found no product of this equation alone that lies more than 0.05 eV below this path's.", "The first search's path had its top at -0.13 eV from the reactants apart in r²SCAN+rVV10, and a saddle at which none of the step's bonds was clearly changing. So the search was repeated from another seed. That gave a path whose saddles and end reach -0.13 eV, and whose end, which may be no minimum or may have reacted further, lies at -1.29 eV. It was less sound or not clearly better, so this record gives the first. The first's end lies at -1.29 eV."], "states": {"about": "All of these are r²SCAN+rVV10's, unless a key names another method. An atom's number is its place in the cell, and a bonded neighbour is any atom within about 1.3 times the sum of the covalent radii, which at a saddle can be a mere contact. Energies count from the surface before the step, with any arriving gas far away. An imaginary wavenumber is from DFT's curvature along a direction that the optimiser's model gave, so its size is roughly a lower limit. Stiff vibrations are the harmonic ones above 1300 cm⁻¹, of the atoms around the reacting bonds alone. A slab's gap and edges are those of the whole thin slab at its k-points, surface states and underside included, so they aren't the material's own. Where a molecule has no bound empty level, its LUMO is a state of its box. The dipole is the whole cell's, and is positive where its positive end is on top. Bader's charges are from VASP's smooth valence density, in basins that critic2 found, and in tests lay up to 0.23 e from those of our DFT code (about 6% of Si's, and 10% of H's). ", "in_order": [{"state": "the surface before the step", "is": "a minimum", "lengths_Å": {"Sn85–N99": 2.0}, "stiff_vibrations_per_cm": [3396], "bonded_neighbours_Å": {"Sn85": "F157 1.94, N79 2.00, N99 2.00, N94 2.00", "N99": "H132 1.02, Si72 1.71, Sn85 2.00"}, "bader_charges_e": {"Sn85": 2.28, "N99": -1.79}, "gap_eV": {"r²SCAN+rVV10": 3.62, "HSE06-D3(BJ)": 4.31}, "band_edges_from_the_vacuum_eV": {"r²SCAN+rVV10": {"highest_filled": -4.54, "lowest_empty": -0.92}, "HSE06-D3(BJ)": {"highest_filled": -5.14, "lowest_empty": -0.82}}, "dipole_e_Å": 0.5, "angles_deg": {"Sn85–N99–Si72": 124}}, {"state": "the arriving gas", "is": "a molecule of HF", "lengths_Å": {"F158–H159": 0.92}, "stiff_vibrations_per_cm": [4055], "bonded_neighbours_Å": {"F158": "H159 0.92", "H159": "F158 0.92"}, "bader_charges_e": {"F158": -0.77, "H159": 0.77}, "homo_lumo_gap_eV": {"r²SCAN+rVV10": 9.72, "HSE06-D3(BJ)": 10.73}}, {"state": "the path's start", "is": "a minimum", "energy_eV": -0.79, "lengths_Å": {"Sn85–F158": 5.99, "N99–H159": 3.54, "F158–H159": 1.05, "Sn85–N99": 2.02}, "stiff_vibrations_per_cm": [1835, 3332], "bonded_neighbours_Å": {"Sn85": "F157 1.94, N79 1.99, N94 2.00, N99 2.02", "N99": "H132 1.02, Si72 1.72, Sn85 2.02", "F158": "H159 1.05", "H159": "F158 1.05"}, "bader_charges_e": {"Sn85": 2.28, "N99": -1.77, "F158": -0.81, "H159": 0.68, "sum over the atoms from the gas": -0.14}, "gap_eV": {"r²SCAN+rVV10": 3.68, "HSE06-D3(BJ)": 4.53}, "dipole_e_Å": 0.12}, {"state": "the saddle", "is": "a saddle", "energy_eV": -0.13, "lengths_Å": {"Sn85–F158": 2.82, "N99–H159": 1.49, "F158–H159": 1.02, "Sn85–N99": 2.06}, "angles_deg": {"H159–F158–Sn85": 56, "N99–Sn85–F158": 58, "F158–H159–N99": 159, "Sn85–N99–H159": 83}, "stiff_vibrations_per_cm": [1370, 2258, 3243], "bonded_neighbours_Å": {"Sn85": "F157 1.94, N79 1.99, N94 1.99, N99 2.06", "N99": "H132 1.03, Si72 1.75, Sn85 2.06", "F158": "H159 1.02", "H159": "F158 1.02"}, "bader_charges_e": {"Sn85": 2.29, "N99": -1.76, "F158": -0.8, "H159": 0.7, "sum over the atoms from the gas": -0.11}, "gap_eV": {"r²SCAN+rVV10": 3.53, "HSE06-D3(BJ)": 4.4}, "dipole_e_Å": 0.29}, {"state": "the path's end", "is": "a minimum", "energy_eV": -1.29, "lengths_Å": {"Sn85–F158": 2.0, "N99–H159": 1.04, "F158–H159": 2.26, "Sn85–N99": 2.15}, "stiff_vibrations_per_cm": [1639, 3060, 3138], "bonded_neighbours_Å": {"Sn85": "F157 1.99, F158 2.00, N79 2.05, N94 2.06, N99 2.15", "N99": "H132 1.03, H159 1.04, Si72 1.76, Sn85 2.15", "F158": "Sn85 2.00", "H159": "N99 1.04"}, "bader_charges_e": {"Sn85": 2.41, "N99": -1.69, "F158": -0.76, "H159": 0.51, "sum over the atoms from the gas": -0.25}, "gap_eV": {"r²SCAN+rVV10": 3.7, "HSE06-D3(BJ)": 4.42}, "dipole_e_Å": 0.37}]}, "structures": {"about": "Positions in Å of the reacting groups and the atoms that hold them, with the vacuum along +z. The minima and saddles are r²SCAN+rVV10's. The slab is periodic in its plane, so two bonded atoms may be printed a cell apart.", "the path's start": "Si72 -1.18 2.42 11.59; N79 1.98 1.27 11.43; Sn85 1.66 2.10 13.21; N94 2.28 3.99 13.36; N99 -0.32 2.42 13.08; H132 -0.53 3.26 13.62; F157 2.16 1.25 14.89; F158 -3.77 2.45 15.72; H159 -3.09 1.83 15.21", "the saddle": "Si72 -1.18 2.39 11.60; N79 2.00 1.28 11.42; Sn85 1.74 2.09 13.22; N94 2.29 4.00 13.36; N99 -0.30 2.37 13.11; H132 -0.47 3.27 13.57; F157 2.67 1.21 14.69; F158 0.05 1.45 15.38; H159 -0.29 1.72 14.45", "the path's end": "Si72 -1.24 2.45 11.51; N79 1.94 1.29 11.51; Sn85 1.61 1.87 13.44; N94 2.22 3.83 13.34; N99 -0.40 2.53 13.06; H132 -0.45 3.49 13.45; F157 3.08 1.22 14.62; F158 0.57 0.91 14.86; H159 -1.02 2.02 13.71"}, "notes_on_the_results": {"doubts": ["At the saddle none of the step's own bonds is clearly forming or breaking: each is either well beyond a bond's length or little changed by the unstable mode, in which F158 moves most. So it's either a very loose saddle or that of another motion on the way, such as a group's turning. Values that rest on it are this path's, and a better path may lie lower."]}, "run_times": ["search for the lowest product with the learned potential PET-MAD and D3(BJ), 2 runs (159 atoms): 468 to 548 s each on 16 vCPUs (AMD EPYC).", "search for the step's paths with the learned potential PET-MAD and D3(BJ), 2 runs (159 atoms): 4,216 to 7,266 s each on 16 vCPUs (AMD EPYC).", "starts for a second search with the learned potential PET-MAD and D3(BJ), 2 runs (159 atoms): 388 to 497 s each on 8 vCPUs (AMD EPYC).", "searches for saddles and their ends with a learned potential, and not DFT, 2 runs (159 atoms): 43 to 59 s each on one shared H100.", "single points on a second search's paths with the learned potential PET-MAD and D3(BJ), 2 runs (159 atoms): 77 to 161 s each on 4 vCPUs (AMD EPYC).", "first guesses at the step's saddles with the learned potential PET-MAD and D3(BJ) (159 atoms): 548 s on 16 vCPUs (AMD EPYC).", "relaxations with a learned potential, and not DFT (159 atoms): 24 s on one shared H100.", "checks of the proposed structures with the learned potential PET-MAD and D3(BJ) (159 atoms): 33 s on 8 vCPUs (AMD EPYC).", "search for adsorbed complexes with the learned potential PET-MAD and D3(BJ), 2 runs (159 atoms): 684 to 847 s each on 16 vCPUs (Intel Xeon).", "single points of a molecule or a capped cluster in HSE06-D3(BJ), ωB97M-V, r²SCAN+rVV10, in a triple-zeta basis, in PySCF, 5 runs (2 to 16 atoms): 10 to 192 s each on 8 vCPUs (AMD EPYC).", "CCSD(T) of a molecule or a capped cluster in a triple-zeta basis, with MP2 in a quadruple-zeta one, in PySCF, 4 runs (14 to 16 atoms): 229 to 452 s each on 16 vCPUs (AMD EPYC, Intel Xeon).", "CCSD(T) of a molecule or a capped cluster in a triple-zeta basis, with MP2 in a quadruple-zeta one, in PySCF (2 atoms): 10 s on 8 vCPUs (AMD EPYC)."]}